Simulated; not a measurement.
{"formula": "Ca2Pd3P4", "space_group": "I4/mmm", "property": "optical response and colour of a metal", "method": {"name": "r²SCAN", "program": "dft", "known_error": "In our tests on 21 metals, its reflectance near 633 nm missed the measured one by 4 percentage points in the median, but by 19 to 28 in copper, TiN and AuAl₂, and in an earlier test by 38 in VN."}, "notes": ["The spectrum is that of independent particles, without local fields or spin–orbit coupling. The free electrons' damping isn't calculated, but taken as 0.1 eV. The transitions between bands are smeared by 0.1 eV, and their lifetimes, which would smooth peaks and dips, are left out.", "A reflectance is a flat surface's at normal incidence, and the colour is that of its mirror reflection in daylight. They and ε are means over polarisations. The film is free-standing and has that mean ε, and the sunlight is AM1.5G. The sphere is far smaller than the wavelength, and a value for a range is a mean over photon energy.", "The lowest plasmon is taken as the first energy at which ε₁ rises through zero with an ε₂ under 2, or under 5 if that zero is sharp. The strongest peak of energy loss can lie far higher. Over 8 eV ε₁ often grazes zero, so the plasmon can be many eV wide, and another zero could have counted. Its energy hasn't been tested against measurement."], "structure": {"cell": {"a": 4.124, "c": 38.421}, "sites": [["Ca", "4e", 0, 0, 0.0637], ["Ca", "4e", 0, 0, 0.1841], ["Pd", "4c", 0, 0.5, 0], ["Pd", "4d", 0, 0.5, 0.25], ["Pd", "4e", 0, 0, 0.3466], ["P", "4e", 0, 0, 0.2844], ["P", "4e", 0, 0, 0.4663], ["P", "8g", 0, 0.5, 0.1215]], "relaxed_in": "r²SCAN", "starting_structure": "a guess, made by putting other elements into another crystal's structure, and relaxing or resizing it with learned potentials"}, "values": {"unscreened_plasma_energy_of_free_electrons_eV": 4.05, "least_unscreened_plasma_energy_over_polarisations_eV": 1.55, "polarisation_of_plasmon_and_onset": "across c", "lowest_plasmon_eV": 16.35, "interband_onset_eV": null, "reflectance_percent": {"450 nm": 42, "550 nm": 57, "633 nm": 62, "650 nm": 63}, "permittivity_at_633_nm": {"ε1": -8.2, "ε2": 13}, "interband_ε2": {"0.5 eV": 37, "0.75 eV": 37, "1 eV": 27, "1.25 eV": 21, "1.5 eV": 19, "2 eV": 12, "3 eV": 4.7, "5 eV": 6.3}, "plasmonic_quality_−ε1/ε2_at_633_nm": 0.63, "colour_CIELAB": {"L*": 80, "a*": 2, "b*": 15, "C*": 15}, "sunlight_absorbed_by_an_opaque_piece_percent": 41, "daylight_through_a_10_nm_film_percent": 42, "width_of_hyperbolic_range_eV": 0.0, "absorption_of_a_small_sphere_in_water_um2_per_um3": {"400 to 700 nm": 30, "700 to 1350 nm": 5.8}, "mean_interband_ε2_from_800_to_2500_nm": 28}, "ground_state": {"method": "r²SCAN", "program": "dft", "energy_above_hull_meV_per_atom": 150, "magnetic_order": "none"}, "notes_on_the_results": {"notes": ["The free electrons' plasma energy is 4.05 eV (4.8 across c and 1.6 along c). The plasmon is given for light polarised across c, where the crystal conducts best. That polarisation's ε₁ first rises through zero at 3.18 eV, but with an ε₂ of 4.3 that is too damped to count as a plasmon. With such a loss a zero counts only if its width is under a fifth of its energy, and this one's width is 0.88 eV. The lowest zero that is sharp, or has little loss, is the plasmon at 16.35 eV.", "Up to 8 eV, the mean ε₂ of the transitions between bands has local peaks of 7.7 at 3.9 eV and 6.9 at 5.2 eV. For light polarised across c, the ε₂ of the transitions between bands is already over 1 at 0.3 eV, the lowest energy that is looked at, so no onset is given. A clear window, in which it stays under 1 just above the plasmon, is looked for only where the plasmon lies under 5 eV.", "At 633 nm, by axis, ε is −11 + 13i across c and −2.0 + 13i along c. Depending on the polarisation, it reflects 68% across c and 50% along c, a contrast of 18 points.", "Between 0.5 and 5 eV, a small sphere of it in water absorbs with its most prominent peak at 2.95 eV, where its cross-section for each volume is 48 μm² per μm³ and ε is −2.1 + 4.8i for the polarisation that absorbs most. The sphere's plasmon needs ε₁ near −3.5 and a small ε₂.", "From 0.3 eV, the lowest energy that is looked at, to 1.65 eV, ε₁ is negative for one polarisation and positive for another, and that is the widest of several such stretches. But to count as hyperbolic it has to be larger in size than ε₂ in both, and no such range is 0.05 eV wide. Within that stretch it comes nearest at 0.52 eV, where ε is −87 + 57i across c and 21 + 27i along c."]}, "run_times": {"this_property": ["r²SCAN single point with independent-particle optics (18 atoms, 256 k-points, 128-point k-mesh for the optics, 244 bands, k·p interpolation between the k-points): 4.5 min on 4 vCPUs (Intel Xeon)."]}}